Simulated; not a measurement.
{"material": "amorphous SiO₂/largely crystalline HfO₂ with an oxide layer of 75% Tc and 25% Be", "family": "dipole layers between amorphous silica and largely crystalline hafnia", "design": {"dopant": "Be", "codopant": "Tc", "share": 75}, "added_cations_1e14_per_cm2": {"Be": 1.81, "Tc": 5.44}, "method": "Learned potentials made this structure. NEP89 quenched the two films, and PET-MAD relaxed them, and then, with every mass set to 25 u, melted the middle of the stack at 5000 K, held it at 3200 K for 4.5 ps, cooled it to 1400 K in 9 ps and then to 100 K, and relaxed it. r²SCAN at 500 eV (PAW, Γ point, dipole correction) then relaxed it for up to 12 steps, towards 0.12 eV/Å. Atoms tagged 0 stayed where the potentials put them, and those tagged 2 moved as one body. The undoped stacks' and crystalline oxides' values were calculated beforehand in the DFT code, with the same PAW files. A threshold shift is the vacuum step of a blank, which is the same stack with a layer of HfO₂, less this stack's. In trials with Tc alone, no chain of bonds joined the silica to the hafnia in 8 of 11 cells. The shift of such a cell is that of two separate faces with the oxide between them, and not of a bonded gate stack.", "check_against_measurements": "This method missed its check: for six elements, differences between mean shifts were 0.32 V off, where 0.25 was allowed and predicting no change gives 0.44. That supports a large change's direction, and not its size. The other quantities are unchecked. No measured shift was compared for Be. No measured shift was compared for Tc.", "limits": "There is no silicon channel, gate metal or fixed charge, and the layer was put at the interface by hand. The potentials have no explicit long-range electrostatics. PET-MAD's energies favour large dipoles more than r²SCAN's do, so it probably exaggerates differences between layers. The slab's free faces can set its gap. The melt's height is fixed by an assumed volume for each oxide, which the added thickness mostly repeats.", "note": "This is one small glass. Its step scatters from glass to glass by 0.6 to 1.2 V, depending on the layer, so only the mean of many is a prediction. A state's shares are as the DFT code divides it among the atoms, and another division would give other shares.", "zero_of_the_shifts": "The blank only adds HfO₂ to HfO₂, which should shift nothing, yet its vacuum step lies 0.26 ± 0.05 V from that of the stack with no layer, for an unknown cause. So the zero of these shifts is unsure by about that much, and those from the blank were mostly more negative than the measured ones.", "left_out_of_the_mean_because": "the gap was under 0.2 eV", "r2SCAN": {"vacuum_step_hafnia_less_silica_eV": -3.293, "slab_gap_eV": 0.008, "highest_filled_state_shares": {"O": 0.4, "Si": 0.0, "Hf": 0.03, "Be": 0.0, "Tc": 0.56}, "lowest_empty_state_shares": {"O": 0.47, "Si": 0.0, "Hf": 0.04, "Be": 0.0, "Tc": 0.5}, "threshold_shift_V": 1.435, "largest_force_left_eV_per_angstrom": 0.117, "dopants": {"Be": {"effective_coordination_number": 2.88, "oxygen_bond_angstrom": 1.516, "share_of_its_oxygens_on_Si": 0.83, "share_of_its_oxygens_on_Hf": 0.0}, "Tc": {"effective_coordination_number": 4.44, "oxygen_bond_angstrom": 1.779, "share_of_its_oxygens_on_Si": 0.08, "share_of_its_oxygens_on_Hf": 0.54}}, "Si_O_Si_bridges": 43, "oxygens_on_one_Si": 10, "O_O_bonds": 1}, "structure_from_the_learned_potentials": {"cell_angstrom": [10.5, 10.5, 31.0], "elements": "O O Si O Si O O O O O Si Si O O O O O O O Si O O Si O O O O O Si O O O O Si O Si O Si O O Si O O O Si O O O Si O Si Si Si Si Si O O O O O O O O O Si Si Si Si O Si O Si Hf O O O Hf Hf O O O O O O Hf Hf O O O O O O O O O O O O O O O Hf Hf O O Hf Hf O O Hf Hf O O O Hf O O Hf Hf Hf O Hf O O O O O Hf O O Hf Hf O Hf O O O O Hf Hf O O Hf Hf O O O O O Be O Tc O Tc O O O O O O Tc O O O O O Tc O Be O O O Tc O Tc", "tags": "0001001101111000001110110011010100000101011001001011111111001111100000001122122121212221211112212222221121111222212211221121211222112111121211121111111111111111111111111111111", "positions_angstrom": [[3.497, 2.172, 6.197], [4.709, 10.22, 8.524], [0.591, 2.062, 8.559], [7.291, 2.475, 9.251], [2.102, 1.363, 6.207], [1.678, 7.81, 5.099], [0.871, 2.259, 10.112], [3.889, 4.446, 12.844], [9.574, 1.588, 8.215], [8.804, 0.672, 10.523], [7.49, 4.06, 9.391], [9.032, 5.104, 10.811], [5.654, 0.98, 10.781], [1.025, 2.388, 5.542], [9.637, 4.157, 6.29], [4.038, 8.484, 5.751], [7.383, 0.137, 8.166], [5.687, 0.768, 6.357], [5.16, 8.265, 10.313], [3.388, 5.875, 12.178], [9.514, 6.582, 10.469], [10.448, 8.305, 8.832], [4.592, 0.999, 9.527], [7.382, 4.815, 10.866], [1.365, 6.654, 7.48], [8.922, 6.267, 7.91], [7.752, 8.145, 9.316], [2.405, 7.919, 9.73], [2.509, 8.99, 5.857], [9.22, 10.065, 13.014], [2.26, 10.498, 5.332], [4.717, 1.934, 13.013], [4.19, 7.248, 8.128], [8.236, 1.189, 9.034], [9.948, 6.637, 5.564], [6.011, 10.142, 7.498], [7.526, 5.428, 5.87], [3.975, 7.401, 9.736], [5.747, 3.474, 6.272], [5.07, 9.779, 12.765], [4.978, 2.168, 6.811], [9.626, 2.291, 20.284], [9.148, 4.16, 9.464], [4.911, 2.234, 8.455], [9.001, 5.64, 6.419], [7.034, 8.983, 14.278], [5.216, 6.1, 6.232], [1.629, 1.094, 7.756], [1.834, 1.427, 11.088], [0.963, 3.523, 7.919], [6.098, 8.507, 12.992], [9.113, 7.393, 9.095], [5.637, 0.752, 12.408], [3.491, 2.937, 13.169], [9.705, 0.579, 11.868], [3.926, 6.018, 10.656], [3.857, 7.134, 13.173], [2.234, 2.434, 12.285], [6.573, 4.87, 8.325], [2.074, 9.091, 7.41], [2.961, 1.706, 17.352], [3.143, 0.957, 10.279], [0.8, 0.29, 11.636], [7.065, 0.899, 13.193], [7.962, 10.29, 14.05], [6.244, 4.941, 6.718], [4.938, 7.596, 6.76], [1.471, 7.997, 8.405], [6.199, 8.6, 7.032], [1.042, 6.544, 5.881], [1.518, 5.007, 5.597], [0.704, 3.779, 6.316], [9.763, 8.968, 21.774], [0.999, 7.784, 22.155], [6.268, 6.464, 24.086], [9.768, 3.941, 23.896], [6.337, 3.793, 21.7], [8.018, 5.349, 24.378], [8.014, 9.228, 25.832], [5.753, 3.887, 17.758], [6.268, 3.94, 23.894], [8.96, 9.139, 17.688], [2.768, 6.464, 24.087], [5.176, 1.42, 18.699], [4.518, 5.35, 24.378], [1.016, 0.101, 24.364], [8.021, 6.789, 25.898], [8.061, 5.029, 22.206], [9.767, 1.221, 24.078], [2.704, 10.269, 20.187], [9.858, 7.59, 20.226], [2.638, 7.517, 20.249], [4.471, 5.072, 22.2], [4.515, 9.229, 25.836], [4.518, 6.788, 25.901], [1.017, 5.054, 22.27], [6.265, 9.192, 23.882], [4.516, 3.975, 25.847], [9.768, 6.466, 24.076], [4.516, 1.533, 25.892], [9.768, 9.195, 23.88], [6.269, 7.939, 25.468], [4.319, 6.259, 20.493], [4.641, 2.607, 21.72], [2.768, 9.19, 23.881], [8.178, 6.318, 20.534], [0.993, 6.373, 20.718], [6.438, 8.342, 16.923], [8.061, 6.499, 18.29], [1.017, 5.349, 24.377], [9.768, 7.937, 25.463], [1.018, 3.975, 25.849], [1.017, 1.533, 25.894], [4.413, 10.306, 22.211], [2.768, 7.938, 25.469], [2.767, 1.216, 24.076], [3.625, 10.483, 15.37], [9.434, 1.103, 17.08], [9.768, 2.682, 25.476], [6.267, 2.682, 25.474], [9.816, 5.081, 20.324], [9.776, 3.654, 21.8], [8.016, 3.975, 25.85], [6.19, 1.617, 16.32], [2.766, 3.94, 23.893], [2.674, 2.28, 20.168], [0.99, 0.695, 15.755], [4.516, 0.1, 24.362], [1.013, 6.788, 25.898], [6.267, 1.216, 24.08], [0.949, 1.116, 20.298], [2.739, 3.635, 21.742], [8.017, 1.533, 25.896], [4.293, 1.044, 20.464], [0.972, 10.306, 22.085], [2.945, 2.723, 14.726], [6.301, 0.307, 20.664], [1.016, 9.228, 25.834], [6.326, 9.115, 21.784], [8.017, 0.103, 24.363], [0.409, 1.036, 18.364], [7.98, 2.423, 22.129], [2.722, 8.963, 21.728], [2.767, 2.682, 25.472], [1.804, 5.945, 12.242], [7.166, 8.29, 11.851], [9.674, 2.084, 12.682], [7.952, 7.79, 21.951], [2.661, 5.034, 20.288], [0.644, 5.228, 12.709], [8.299, 2.831, 17.447], [6.642, 2.126, 17.848], [8.528, 0.273, 15.48], [9.641, 3.38, 13.946], [5.257, 5.776, 15.736], [3.114, 4.607, 16.975], [6.886, 8.378, 19.721], [9.848, 4.656, 12.118], [4.715, 7.871, 21.627], [0.496, 4.482, 14.164], [2.619, 1.25, 15.783], [0.983, 2.542, 21.929], [4.675, 6.425, 18.43], [6.283, 5.438, 20.391], [6.999, 2.715, 19.972], [5.308, 7.091, 13.354], [4.681, 5.169, 17.177], [9.841, 2.533, 15.432], [6.698, 8.2, 10.412], [9.487, 10.396, 20.319], [8.153, 4.102, 14.132], [7.794, 0.757, 18.544], [8.069, 1.173, 20.636], [8.083, 10.366, 22.244], [7.607, 8.18, 18.099]]}, "structure_after_r2SCAN": {"cell_angstrom": [10.5, 10.5, 31.0], "elements": "O O Si O Si O O O O O Si Si O O O O O O O Si O O Si O O O O O Si O O O O Si O Si O Si O O Si O O O Si O O O Si O Si Si Si Si Si O O O O O O O O O Si Si Si Si O Si O Si Hf O O O Hf Hf O O O O O O Hf Hf O O O O O O O O O O O O O O O Hf Hf O O Hf Hf O O Hf Hf O O O Hf O O Hf Hf Hf O Hf O O O O O Hf O O Hf Hf O Hf O O O O Hf Hf O O Hf Hf O O O O O Be O Tc O Tc O O O O O O Tc O O O O O Tc O Be O O O Tc O Tc", "tags": "0001001101111000001110110011010100000101011001001011111111001111100000001122122121212221211112212222221121111222212211221121211222112111121211121111111111111111111111111111111", "positions_angstrom": [[3.497, 2.172, 6.197], [4.709, 10.22, 8.524], [0.591, 2.062, 8.559], [7.285, 2.464, 9.288], [2.102, 1.363, 6.207], [1.678, 7.81, 5.099], [0.851, 2.241, 10.12], [3.843, 4.364, 12.812], [9.574, 1.588, 8.215], [8.781, 0.638, 10.515], [7.48, 4.049, 9.385], [9.012, 5.1, 10.788], [5.628, 0.956, 10.768], [1.025, 2.388, 5.542], [9.637, 4.157, 6.29], [4.038, 8.484, 5.751], [7.383, 0.137, 8.166], [5.687, 0.768, 6.357], [5.152, 8.208, 10.311], [3.348, 5.793, 12.135], [9.49, 6.582, 10.472], [10.448, 8.305, 8.832], [4.577, 0.999, 9.509], [7.37, 4.808, 10.857], [1.365, 6.654, 7.48], [8.922, 6.267, 7.91], [7.756, 8.154, 9.293], [2.401, 7.904, 9.735], [2.509, 8.99, 5.857], [9.195, 9.995, 12.973], [2.26, 10.498, 5.332], [4.67, 1.849, 13.024], [4.19, 7.248, 8.128], [8.236, 1.189, 9.034], [9.948, 6.637, 5.564], [6.011, 10.142, 7.498], [7.526, 5.428, 5.87], [3.953, 7.36, 9.725], [5.747, 3.474, 6.272], [5.035, 9.71, 12.718], [4.978, 2.168, 6.811], [9.452, 2.284, 20.155], [9.138, 4.164, 9.444], [4.911, 2.234, 8.455], [9.001, 5.64, 6.419], [7.002, 8.903, 14.222], [5.216, 6.1, 6.232], [1.629, 1.094, 7.756], [1.808, 1.372, 11.061], [0.963, 3.523, 7.919], [6.066, 8.444, 12.935], [9.118, 7.392, 9.081], [5.594, 0.691, 12.375], [3.447, 2.856, 13.149], [9.693, 0.513, 11.834], [3.895, 5.96, 10.622], [3.846, 7.058, 13.126], [2.182, 2.343, 12.298], [6.573, 4.87, 8.325], [2.074, 9.091, 7.41], [2.774, 1.637, 17.324], [3.13, 0.946, 10.263], [0.783, 0.221, 11.596], [7.026, 0.83, 13.143], [7.916, 10.215, 13.977], [6.244, 4.941, 6.718], [4.938, 7.596, 6.76], [1.471, 7.997, 8.405], [6.199, 8.6, 7.032], [1.042, 6.544, 5.881], [1.518, 5.007, 5.597], [0.704, 3.779, 6.316], [9.59, 8.944, 21.644], [0.825, 7.757, 22.016], [6.087, 6.425, 23.954], [9.587, 3.902, 23.764], [6.158, 3.78, 21.558], [7.837, 5.31, 24.246], [7.832, 9.189, 25.7], [5.661, 3.901, 17.58], [6.087, 3.901, 23.762], [8.967, 9.166, 17.596], [2.586, 6.425, 23.956], [5.002, 1.434, 18.555], [4.336, 5.311, 24.246], [0.835, 0.062, 24.232], [7.84, 6.75, 25.766], [7.88, 5.016, 22.069], [9.586, 1.182, 23.946], [2.541, 10.249, 20.06], [9.675, 7.575, 20.101], [2.464, 7.494, 20.123], [4.292, 5.061, 22.062], [4.334, 9.19, 25.704], [4.336, 6.749, 25.769], [0.835, 5.033, 22.132], [6.084, 9.153, 23.751], [4.334, 3.936, 25.715], [9.586, 6.428, 23.944], [4.334, 1.494, 25.761], [9.587, 9.156, 23.749], [6.087, 7.9, 25.337], [4.136, 6.238, 20.35], [4.472, 2.593, 21.587], [2.586, 9.151, 23.75], [7.994, 6.312, 20.408], [0.812, 6.359, 20.58], [6.412, 8.509, 16.842], [7.957, 6.542, 18.104], [0.835, 5.31, 24.245], [9.587, 7.898, 25.331], [0.837, 3.936, 25.717], [0.836, 1.494, 25.763], [4.23, 10.282, 22.085], [2.586, 7.899, 25.337], [2.585, 1.177, 23.945], [3.485, 10.373, 15.38], [9.323, 1.085, 16.974], [9.586, 2.644, 25.344], [6.086, 2.643, 25.343], [9.628, 5.068, 20.196], [9.602, 3.647, 21.668], [7.835, 3.936, 25.719], [6.035, 1.552, 16.19], [2.584, 3.901, 23.761], [2.505, 2.264, 20.06], [0.86, 0.645, 15.668], [4.334, 0.061, 24.23], [0.831, 6.749, 25.766], [6.086, 1.177, 23.948], [0.783, 1.087, 20.192], [2.566, 3.614, 21.604], [7.836, 1.494, 25.765], [4.128, 1.036, 20.318], [0.821, 10.274, 21.981], [2.886, 2.635, 14.715], [6.12, 0.283, 20.551], [0.835, 9.189, 25.703], [6.156, 9.097, 21.655], [7.836, 0.064, 24.231], [0.284, 1.031, 18.267], [7.797, 2.412, 22.052], [2.558, 8.944, 21.59], [2.586, 2.643, 25.34], [1.774, 5.896, 12.243], [7.148, 8.206, 11.809], [9.657, 2.02, 12.679], [7.78, 7.758, 21.848], [2.491, 5.008, 20.146], [0.592, 5.212, 12.706], [8.152, 2.789, 17.338], [6.506, 2.067, 17.703], [8.444, 0.232, 15.408], [9.586, 3.362, 13.884], [5.186, 5.846, 15.616], [3.052, 4.599, 16.747], [6.86, 8.406, 19.612], [9.823, 4.607, 12.09], [4.559, 7.86, 21.448], [0.431, 4.478, 14.144], [2.5, 1.168, 15.749], [0.8, 2.527, 21.806], [4.51, 6.422, 18.287], [6.108, 5.436, 20.248], [6.824, 2.711, 19.871], [5.284, 7.014, 13.274], [4.593, 5.187, 17.02], [9.762, 2.531, 15.386], [6.692, 8.15, 10.362], [9.374, 10.378, 20.223], [8.081, 4.051, 14.012], [7.613, 0.704, 18.421], [7.914, 1.184, 20.555], [7.905, 10.335, 22.122], [7.585, 8.241, 17.986]]}, "run_times": ["melt and quench of 2 cells with the learned potential PET-MAD, 64 runs (175 atoms): 2,237 to 7,540 s each on 4 vCPUs (AMD EPYC, Intel Xeon).", "r²SCAN relaxation, 126 runs (175 atoms): 213 to 1,659 s each on 16 vCPUs (AMD EPYC, Intel Xeon).", "HSE06 single point, 3 runs (175 atoms): 982 to 1,616 s each on 16 vCPUs (AMD EPYC, Intel Xeon)."]}